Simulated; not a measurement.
{"formula": "Li2BaSb2", "space_group": "I4/mmm", "property": "spin–orbit splittings at the band edges", "method": {"name": "r²SCAN with spin–orbit coupling", "program": "dft", "known_error": "In our tests on 11 semiconductors with no atom heavier than tellurium, r²SCAN's split-off energies were typically 5% under the measured ones (in Carrier and Wei, arXiv:cond-mat/0403409), while its gaps are usually too narrow, and its spin splittings have had only one test against measurement (Sakano et al., arXiv:1205.3005)."}, "notes": ["The bands, and so the gap, were made self-consistent with spin–orbit coupling, with no atom moved."], "caution": "The crystal's structure or ground state is in some doubt; see the notes after the results.", "structure": {"cell": {"a": 4.795, "c": 11.654}, "sites": [["Li", "4d", 0, 0.5, 0.25], ["Ba", "2a", 0, 0, 0], ["Sb", "4e", 0, 0, 0.3769]], "relaxed_in": "r²SCAN+rVV10", "starting_structure": "a calculated one from the Open Quantum Materials Database"}, "values": {"r²SCAN_gap_without_the_coupling_eV": 0.1, "r²SCAN_gap_with_the_coupling_eV": 0.0}, "ground_state": {"method": "r²SCAN+rVV10", "program": "dft", "energy_above_hull_meV_per_atom": 0, "magnetic_order": "none"}, "notes_on_the_results": {"notes": ["With the coupling any gap is under 0.05 eV in this functional, so there are no band edges to tell of.", "HSE06 with the coupling keeps a gap, of 0.14 eV.", "The remaining notes are on the crystal's structure and ground state.", "In r²SCAN+rVV10, a gap as narrow as this crystal's is often half the real one, or less."]}, "run_times": {"this_property": ["r²SCAN single point, 2 runs (5 atoms): 3 s (75 k-points) and 7 s (288 k-points) on 4 vCPUs (Intel Xeon).", "r²SCAN single point with band energies, 3 runs (5 atoms, 200 k-points): from 12 s (bands at 22 k-points) to 16 s (bands at 100 k-points) on 4 vCPUs (Intel Xeon), summing to 41 s.", "r²SCAN+SOC single point with band energies (5 atoms, 128 k-points, with a search for the band edges over many further k-points): 8 s on 16 vCPUs (Intel Xeon).", "Together these used 5.5 vCPU-minutes."]}}